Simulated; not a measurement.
{"formula": "K2SrZn2O4", "space_group": "C2/m", "property": "Bader charges", "method": {"name": "r²SCAN, with Bader's analysis of the density", "program": "our DFT code", "known_error": "In our tests on over 100 crystals, our DFT code's and VASP's mean charges of an element differed by 0.01 e in the median, and by about 0.3 e at most, in perchlorates, where our DFT code's match a calculation with all the electrons."}, "notes": ["A Bader charge is not an oxidation state: in a salt it's usually smaller, and in an alloy it also counts how the atoms share the space.", "Our own script averages the atoms' charges, and gives any maximum of the density on a bond between two like atoms of a non-metal or metalloid to those atoms.", "The remaining notes are on the crystal's structure and ground state.", "The gap of an oxide of Zn, Cd, In or tetravalent Sn in r²SCAN is often half the real one."], "values": {"mean_charges_e": {"K": 0.82, "Sr": 1.56, "Zn": 1.15, "O": -1.37}, "mean_basin_volumes_Å3": {"K": 20.8, "Sr": 16.4, "Zn": 13.3, "O": 16.7}}, "structure": {"cell": {"a": 12.295, "b": 3.605, "c": 9.029, "beta": 130.73}, "sites": [["K", "4i", 0.1657, 0, 0.7724], ["Sr", "2a", 0, 0, 0], ["Zn", "4i", 0.3604, 0, 0.6315], ["O", "4i", 0.2298, 0, 0.3507], ["O", "4i", 0.4461, 0, 0.1374]], "relaxed_in": "r²SCAN", "starting_structure": "a calculated one from the Alexandria database"}, "ground_state": {"method": "r²SCAN", "program": "our DFT code", "energy_above_hull_meV_per_atom": 9, "magnetic_order": "none"}, "run_times": {"this_property": ["Our DFT code, r²SCAN single point with Bader charges (9 atoms, 300 k-points): 20 s on 4 vCPUs (Intel Xeon)."]}}